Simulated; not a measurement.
{"formula": "La2RhAuCd4", "space_group": "Amm2", "property": "orbital make-up of the electronic states", "method": {"name": "r²SCAN, with Löwdin's projections of the states", "program": "our DFT code", "known_error": "In our tests on 61 crystals, our DFT code and VASP agreed within 0.05 eV on a centre and 1 point on a share nine times in ten, but another choice of orbitals often changes a share by 10 to 60% of itself, and typically moves a centre by 0.1 eV, or by 0.3 for an early metal's d and 0.7 for a metal's p."}, "notes": ["Our DFT code projects the states on free atoms' orbitals, made orthogonal by Löwdin's method, and our own script averages over energy, so counts and shares are approximate.", "A shell's centre is the mean energy of the middle 80% of its filled states, over all its element's atoms, and its marks are the means around their 10% and 90% points. Its count includes its share of the bonds, so a formally empty shell has one too.", "In our tests against measurement (in arXiv:1505.05245 and arXiv:2007.11150), r²SCAN put the d states of Zn and Cd 1.6 to 3.2 eV too high.", "Energies are from the Fermi level, and states are counted down to −12 eV, or −17 for La 5d and Cd 4d. A shell may have gaps between its marks, so its centre is a mean and needn't be a level. Weight in a distant band can pull a mark far out, and the centre too.", "Densities of states are of both spins, and are converged to about 5%, except beside narrow peaks and in dips. Those at the Fermi level are averaged over about 0.1 eV, so beside a steep edge they take in its tail.", "The rest of the states lies in shells that aren't named, such as most elements' outer s, or in no orbital, as between the atoms. Most metals' empty p shells aren't projected on, so their neighbours' counts and shares take in part of that weight.", "The d shell of La is wide enough to take in part of the neighbours' states, so its weight in the filled states and at the Fermi level can be too high.", "The f shell of La is empty in the free atom, so its count is mixed in from other states, and its weight in the filled states and at the Fermi level depends much on the projection.", "These states are calculated without spin–orbit coupling, which would split Au 5d."], "values": {"filled_shells": {"La 5d": {"electrons_per_atom": 2.6, "centre_eV": -2.28, "lower_mark_eV": -5.7, "upper_mark_eV": -0.3}, "La 4f": {"electrons_per_atom": 0.2, "centre_eV": -1.68, "lower_mark_eV": -5.0, "upper_mark_eV": -0.2}, "Rh 4d": {"electrons_per_atom": 8.6, "centre_eV": -2.15, "lower_mark_eV": -3.3, "upper_mark_eV": -1.2}, "Au 5d": {"electrons_per_atom": 9.6, "centre_eV": -5.19, "lower_mark_eV": -5.8, "upper_mark_eV": -4.4}, "Cd 4d": {"electrons_per_atom": 9.9, "centre_eV": -8.99, "lower_mark_eV": -9.3, "upper_mark_eV": -8.6}}, "states_at_the_fermi_level_per_eV_per_atom": 0.42, "mean_states_per_eV_per_atom_in_ranges_from_the_fermi_level": {"−1.5 to 0 eV": 0.53, "−0.3 to 0 eV": 0.5, "0 to 0.3 eV": 0.38, "0 to 1.5 eV": 0.5}, "shares_at_the_fermi_level_percent": {"La 5d": 45, "Rh 4d": 10, "La 4f": 5, "Au 5d": 1, "Cd 4d": 1, "the rest": 38}, "states_at_the_fermi_level_per_eV_per_atom_of_its_element": {"La 5d": 0.75, "La 4f": 0.088, "Rh 4d": 0.33, "Au 5d": 0.041, "Cd 4d": 0.007}}, "structure": {"cell": {"a": 8.492, "b": 4.416, "c": 10.081}, "sites": [["La", "2a", 0, 0, 0], ["La", "2b", 0.5, 0, 0.1207], ["Rh", "2a", 0, 0, 0.2563], ["Au", "2b", 0.5, 0, 0.8305], ["Cd", "4c", 0.1972, 0, 0.7007], ["Cd", "4c", 0.2879, 0, 0.4072]], "relaxed_in": "r²SCAN", "starting_structure": "a calculated one from the Open Quantum Materials Database"}, "ground_state": {"method": "r²SCAN", "program": "our DFT code", "energy_above_hull_meV_per_atom": 0, "magnetic_order": "none"}, "notes_on_the_results": {"notes": ["Within 1.5 eV of the Fermi level the density of states, per eV and atom and averaged over about 0.1 eV, is highest (0.69) at +1.20 eV. Within 1.5 eV of the Fermi level it is lowest (0.35) at +0.25 eV."]}, "run_times": {"this_property": ["Our DFT code, r²SCAN single point with density of states (8 atoms, 405 k-points, 2,048-point k-mesh for the density of states): 89 s on 16 vCPUs (Intel Xeon)."]}}